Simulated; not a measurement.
{"formula": "Sr4Nb3MoO12", "space_group": "Im-3m", "property": "orbital make-up of the electronic states", "method": {"name": "r²SCAN+U (U = 2.7 eV on Mo), with Löwdin's projections of the states", "program": "our DFT code", "known_error": "In our tests on eleven compounds of Cr to Ni, VASP's U, which acts on other orbitals than our DFT code's, gave the d states 1 to 9 points more of the valence edge, in one made the lowest empty state another band's, and moved the d states' centre up by up to 0.4 eV and the anion's p down by up to 0.6 in the five where those were compared, while another choice of orbitals often changes a share by 10 to 60% of itself."}, "notes": ["Our DFT code projects the states on free atoms' orbitals, made orthogonal by Löwdin's method, and our own script averages over energy, so counts and shares are approximate.", "A shell's centre is the mean energy of the middle 80% of its filled states, over all its element's atoms, and its marks are the means around their 10% and 90% points. Its count includes its share of the bonds, so a formally empty shell has one too.", "What a shell has below the lowest energy that is counted, as in the 2s bands of N, O and F, is left out, so its count can be short.", "Energies are from the Fermi level, and states are counted down to −12 eV. A shell may have gaps between its marks, so its centre is a mean and needn't be a level. Weight in a distant band can pull a mark far out, and the centre too.", "The U lowers the filled states of the shell that it acts on and raises the empty ones, so these figures depend on its size.", "Densities of states are of both spins, and are converged to about 5%, except beside narrow peaks and in dips. Those at the Fermi level are averaged over about 0.1 eV, so beside a steep edge they take in its tail.", "The rest of the states lies in shells that aren't named, such as most elements' outer s, or in no orbital, as between the atoms. Most metals' empty p shells aren't projected on, so their neighbours' counts and shares take in part of that weight.", "The empty d shell of Sr is projected on for the shares, and not for the counts.", "The d shell of Sr is wide enough to take in part of the neighbours' states, so its weight at the Fermi level can be too high.", "The remaining notes are on the crystal's structure and ground state.", "r²SCAN+U can choose the wrong magnetic order, or give one to a crystal that really has none."], "caution": "The crystal's structure or ground state is in some doubt; see the notes after the results.", "structure": {"cell": {"a": 8.084}, "sites": [["Sr", "8c", 0.25, 0.25, 0.25], ["Nb", "6b", 0, 0.5, 0.5], ["Mo", "2a", 0, 0, 0], ["O", "12d", 0.25, 0, 0.5], ["O", "12e", 0.2557, 0, 0]], "relaxed_in": "r²SCAN+U (U = 2.7 eV on Mo)", "starting_structure": "a calculated one from the Alexandria database"}, "values": {"filled_shells": {"Nb 4d": {"electrons_per_atom": 2.9, "centre_eV": -6.12, "lower_mark_eV": -8.2, "upper_mark_eV": -0.4}, "Mo 4d": {"electrons_per_atom": 4.1, "centre_eV": -4.6, "lower_mark_eV": -7.8, "upper_mark_eV": -1.6}, "O 2p": {"electrons_per_atom": 5.0, "centre_eV": -5.85, "lower_mark_eV": -7.8, "upper_mark_eV": -4.3}}, "states_at_the_fermi_level_per_eV_per_atom": 0.19, "mean_states_per_eV_per_atom_in_ranges_from_the_fermi_level": {"−1.5 to 0 eV": 0.067, "−0.3 to 0 eV": 0.15, "0 to 0.3 eV": 0.14, "0 to 1.5 eV": 0.33}, "shares_at_the_fermi_level_percent": {"Nb 4d": 74, "O 2p": 18, "Sr 4d": 3, "Mo 4d": 2, "the rest": 2}, "states_at_the_fermi_level_per_eV_per_atom_of_its_element": {"Sr 4d": 0.029, "Nb 4d": 0.92, "Mo 4d": 0.091, "O 2p": 0.056}}, "ground_state": {"method": "r²SCAN+U", "program": "our DFT code", "energy_above_hull_meV_per_atom": 63, "magnetic_order": "ferromagnetic"}, "notes_on_the_results": {"notes": ["Within 1.5 eV of the Fermi level the density of states, per eV and atom and averaged over about 0.1 eV, is highest (0.74) at the upper end of that range. Unaveraged, it is under 0.002, as in a gap or a very light band, from about −1.62 to −0.97 eV.", "The remaining notes are on the crystal's structure and ground state.", "The lowest calculated mixture of competing phases rests on the fitted energy of Mo, with which that metal's compounds are usually off by 0.1 eV for each of its atoms, and seldom by over 0.3. Alloys and other metal-rich compounds of Mo are left out in r²SCAN+U, and one of them might lower the mixture.", "The electrons with a U may settle in several states, and this is the lowest that a search found in this cell.", "The ground state's Fermi level lies about 1.0 eV above a gap of about 0.7 eV, with 2 electrons between them for every 20 atoms.", "The crystal comes out as a metal with its U, which suits insulators: a U favours moments, and an order of charges or orbitals that would open a gap can be missed."]}, "run_times": {"this_property": ["Our DFT code, r²SCAN+U single point with density of states, 2 runs (20 atoms, 6×6×6 k-mesh, 12×12×12 k-mesh for the density of states, spin-polarised): 38 to 40 s each on 16 vCPUs (AMD EPYC).", "Of these, the runs added for the analysis of the shells (methods run: r²SCAN+U) used 10 vCPU-minutes.", "Of these, the runs added for the analysis of the Fermi level (methods run: r²SCAN+U) used 11 vCPU-minutes.", "A calculation may also rest on runs that weren't added for it."]}}